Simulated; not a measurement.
{"formula": "Zr2Ti2In", "space_group": "I4/mmm", "property": "relaxed structure and formation energy", "method": {"name": "r²SCAN", "program": "dft", "known_error": "On alloys and other crystals with few anions or none in our tests, it missed measured formation enthalpies by 0.05 eV per atom and volumes by 1.5% on average. Its competing phases and elements may have used any of our builds. Put on one zero, their energies agreed within 0.13 meV per atom in nine of ten, but about one magnetic run in fifty ended in another state."}, "notes": ["A learned potential took the relaxation's first steps, and DFT finished it. No distortion of lower symmetry was looked for, except any that an order of spins or orbitals brings, so the crystal may be unstable against one.", "The hull is built from a list of measured and predicted phases of these elements, in the same method. Most of those were relaxed by a learned potential and then loosely by DFT, which in a few left the potential's cell as it was.", "In our tests the cohesive energies of 22 transition metals missed by 0.4 eV per atom on average, and a compound carries its elements' errors in proportion.", "The states at the Fermi level are averaged over about 0.1 eV.", "The formation energy is relative to ω-Zr (lower in r²SCAN than its usual form), ω-Ti (lower in r²SCAN than its usual form) and tetragonal In.", "Our list of phases has no other structure of this formula, so none was compared."], "structure": {"cell": {"a": 3.049, "c": 22.048}, "sites": [["Zr", "4e", 0, 0, 0.3913], ["Ti", "4e", 0, 0, 0.2067], ["In", "2a", 0, 0, 0]], "relaxed_in": "r²SCAN", "before_relaxation": {"source": "a calculated one from the Alexandria database", "space_group": "I4/mmm", "cell": {"a": 3.053, "c": 22.084}, "sites": [["Zr", "4e", 0, 0, 0.3902], ["Ti", "4e", 0, 0, 0.2072], ["In", "2a", 0, 0, 0]]}}, "values": {"formation_energy_eV_per_atom": -0.125, "energy_above_hull_meV_per_atom": 87, "cohesive_energy_eV_per_atom": 4.75, "band_gap_eV": 0.0, "states_at_fermi_level_per_eV_per_atom": 1.06, "unenhanced_sommerfeld_coefficient_mJ_per_K2_per_mol_of_atoms": 2.51, "density_g_per_cm3": 6.37, "volume_Å3_per_atom": 20.5, "magnetic_order": "none", "dimensions_of_bonding": 3, "is_polar": false, "nearest_neighbours_Å": {"Ti–Ti": 2.88, "In–In": 3.05, "Zr–Zr": 3.05}, "neighbours": {"Zr": "4 Zr at 3.05 Å, 4 Ti at 3.05 Å and 4 In at 3.22 Å [cuboctahedron]", "Ti": "8 Ti (4 at 2.88 and 4 at 3.05 Å) and 4 Zr at 3.05 Å [cuboctahedron]", "In": "4 In at 3.05 Å and 8 Zr at 3.22 Å [cuboctahedron]"}, "lowest_mixture_of_other_formulas": [{"formula": "Zr3In", "space_group": "Pm-3m", "share_of_atoms": 0.533, "formation_energy_eV_per_atom": -0.298, "structure_is_from": "the Materials Project"}, {"formula": "Ti3In", "space_group": "I4/mmm", "share_of_atoms": 0.267, "formation_energy_eV_per_atom": -0.197, "structure_is_from": "the Materials Project"}, {"formula": "Ti", "share_of_atoms": 0.2}], "energy_above_that_mixture_meV_per_atom": 87}, "notes_on_the_results": {"notes": ["No lower state came from starting with parallel or opposed spins."]}, "run_times": {"relaxation_and_ground_state": ["The learned potential PET-MAD, first guess at the structure, which DFT may not use (5 atoms): 11 s on 4 vCPUs (Intel Xeon).", "r²SCAN single point, 14 runs: from 6 s (5 atoms, 1,024 k-points) to 22 s (10 atoms, 242 k-points, spin-polarised, light settings) on 4 vCPUs, summing to 2.7 min.", "r²SCAN single point, 3 runs (10 atoms, spin-polarised, light settings): from 14 s (256 k-points) to 15 s (324 k-points) on 16 vCPUs (AMD EPYC), summing to 44 s.", "r²SCAN relaxation (5 atoms, 400 k-points, 5 steps): 25 s on 4 vCPUs (Intel Xeon).", "r²SCAN single point with band energies (5 atoms, 484 k-points, bands at 198 k-points): 25 s on 4 vCPUs (Intel Xeon).", "Together these used 27 vCPU-minutes."]}}